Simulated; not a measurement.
{"formula": "Tl2ZnNp3O12", "space_group": "C2/m", "property": "band gap", "method": {"name": "HSE06, without phonons or spin–orbit coupling", "program": "The DFT code, with its own PAW data", "known_error": "We have no test on such magnets, and in our tests on four magnetic dioxides of actinides HSE06 missed the measured gap by 0.3 eV on average."}, "notes": ["Spin–orbit coupling, which is left out, may narrow this gap.", "In our tests on 202 insulators with thallium, it took 0.15 eV off the gap in the median, and up to 1.0.", "HSE06 with spin–orbit coupling isn't set up here for magnets.", "The remaining notes are on the crystal's structure and ground state.", "A partly filled 5f shell has several states in r²SCAN, and a calculation can end in one that is up to 0.1 eV per atom above the lowest, with another gap and another ranking of the magnetic orders. An order of the 5f electrons can distort a crystal far more here than it really does: in our tests it strained a cubic one by 3.5%.", "The ground state's moments on neptunium are the spins alone, without the orbital moments that spin–orbit coupling brings. The real moments on neptunium, and their order, may be quite different, or they may vanish.", "r²SCAN can give a metal moments that are too large, or that the real one lacks, and can choose the wrong order."], "caution": "The crystal's structure or ground state is in some doubt; see the notes after the results.", "values": {"band_gap_eV": 2.34, "gap_type": null, "least_direct_gap_eV": null, "band_gap_with_spin_orbit_eV": null, "sizes_of_the_largest_moments_within_atomic_spheres_μB": {"Np": 0.97}}, "structure": {"cell": {"a": 12.437, "b": 7.856, "c": 7.407, "beta": 120.51}, "sites": [["Tl", "4i", 0.4251, 0, 0.6849], ["Zn", "2a", 0, 0, 0], ["Np", "2c", 0, 0, 0.5], ["Np", "4e", 0.25, 0.25, 0], ["O", "4i", 0.0612, 0, 0.3196], ["O", "4i", 0.3286, 0, 0.0669], ["O", "8j", 0.1239, 0.194, 0.681], ["O", "8j", 0.1274, 0.1885, 0.0611]], "relaxed_in": "r²SCAN", "starting_structure": "a calculated one from the Alexandria database"}, "ground_state": {"method": "r²SCAN", "program": "dft", "energy_above_hull_meV_per_atom": 79, "band_gap_eV": 0.0, "band_gap_with_spin_orbit_eV": 0.0, "magnetic_order": "ferromagnetic", "kind_of_order_is_decided_in_this_method": false}, "notes_on_the_results": {"notes": ["By itself the majority spin has a gap of 2.44 eV, and the minority spin one of 2.34.", "The band edges were sought over the whole zone, but the least direct gap wasn't.", "HSE06's state is the lowest that the DFT code found in a search among other orbitals, spin states and valences, in the ground state's cell and magnetic order.", "It lies 32 meV per atom below the state that HSE06 reaches without a search, which has no gap.", "That search began from the moments of a lower state that a first one had met.", "Atoms of Np whose moments are alike in size in r²SCAN, at about 0.46 μB, have from 0.00 to 0.97 μB in it.", "Its electrons have less symmetry than the structure, which wasn't relaxed in that state.", "A distortion would probably widen the gap.", "The search can miss a lower state, and doesn't try orders of the charges or orbitals that need a larger cell.", "The gap is from a k-mesh of 48 points, and changes by under 1% on one of 192.", "The structure was relaxed as a metal's, since r²SCAN leaves it no gap.", "The remaining notes are on the crystal's structure and ground state.", "The crystal's relaxation moved far from the starting structure.", "The crystal's relaxation began in space group R-3m with 18 atoms in the primitive cell, and didn't keep that symmetry.", "The magnetic order is undecided, since the lowest states are too close to rank with confidence.", "The ground state's Fermi level lies less than 0.1 eV above a gap of about 0.5 eV, with 1 electron between them for every 18 atoms, and less than 0.1 eV below a gap of about 0.4 eV, with 1 hole between them for every 18 atoms. r²SCAN puts the filled 5f levels of neptunium too high and the empty ones too low, which can close a gap, and then makes its magnetic order unreliable. Such salts are usually insulators, so the real crystal may well have a gap."]}, "run_times": {"this_property": ["HSE06 single point (18 atoms, 48 k-points, spin-polarised): 2.5 min on 16 vCPUs (Intel Xeon).", "HSE06 first search for a lower state of the electrons (18 atoms, 48 k-points, spin-polarised): 36 min on 16 vCPUs (Intel Xeon).", "HSE06 single point from a lower state's moments (18 atoms, 48 k-points, spin-polarised): 63 s on 16 vCPUs (Intel Xeon).", "HSE06 search for a lower state of the electrons (18 atoms, 48 k-points, spin-polarised): 15 min on 16 vCPUs (Intel Xeon).", "HSE06 single point with a search for the band edges (18 atoms, 48 k-points, spin-polarised): 62 s on 16 vCPUs (Intel Xeon).", "HSE06 single point with a search for the band edges, on a denser k-mesh (18 atoms, 192 k-points, spin-polarised): 3.8 min on 16 vCPUs (Intel Xeon).", "Together these used 16 vCPU-hours."]}}